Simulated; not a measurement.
{"title": "CH₃* → CH₂* + H*, at neighbouring atoms of two dimers in one row (Ge–CH₃ and Ge–H) on Ge(001)-2×1", "sort": "decomposition of an adsorbed fragment", "process": "epitaxy on Ge from the vapour, or its doping, pretreatment or contamination", "equation": "CH₃* → CH₂* + H*", "surface": "Ge(001)-2×1: rows of dimers, eight to a cell. It is clean but for the reacting site. The site is neighbouring atoms of two dimers in one row (Ge and Ge), of which the first bears CH₃ and the second H. In the equation, * marks a group on the surface.", "series": [{"series": "decomposition of an adsorbed fragment, as the reaction changes (crystal: Ge; face: (001)-2×1; cover of the other sites: none; site: neighbouring atoms of two dimers in one row; other atom's group: H)", "what_changes": "the reaction", "here": "CH₃* → CH₂* + H*, at neighbouring atoms of two dimers in one row (Ge–CH₃ and Ge–H)"}, {"series": "decomposition of an adsorbed fragment, as the site changes (reaction: CH₃* → CH₂* + H*; crystal: Ge; face: (001)-2×1; cover of the other sites: none; other atom's group: H)", "what_changes": "the site", "here": "at neighbouring atoms of two dimers in one row (Ge–CH₃ and Ge–H)"}, {"series": "decomposition of an adsorbed fragment, as the crystal changes (reaction: CH₃* → CH₂* + H*; face: (001)-2×1; cover of the other sites: none; site: neighbouring atoms of two dimers in one row; other atom's group: H)", "what_changes": "the crystal", "here": "Ge, at neighbouring atoms of two dimers in one row (Ge–CH₃ and Ge–H)"}], "method": {"slab": "The slab has 7 atomic layers, and was built at the bulk's r²SCAN+rVV10 lattice constants. Its lowest two layers are held, as is the underside's ending of H. The top's reconstruction and cover were chosen, and weren't tested against others. For this record DFT relaxed all but the 64 held atoms of the slab's 149 (Ge₁₁₂CH₃₆), in a periodic cell of 16.00 by 16.00 Å at 90° (2.56 nm²) that is 25 Å high.", "dft": "Plane-wave PAW DFT in our DFT code, with a cutoff of 510 eV (around which the plane waves fade out), the single k-point (0.25, 0.25), Gaussian smearing of 0.02 eV and a dipole correction. Structures were converged on r²SCAN+rVV10's own forces, to 0.03 eV/Å unless a doubt says otherwise, by our optimiser, in which a learned potential only chooses the next point. Each energy is then a single point with a search for lower electronic states, magnetic ones included. The values in HSE06-D3(BJ), rev-vdW-DF2 and RPBE are such single points on r²SCAN+rVV10's structures, and not those methods' own minima or saddles. RPBE has no dispersion term, so can put a state that dispersion binds, as it does a large adsorbed molecule, far too high.", "search": "Paths were searched with the potential PET-MAD (PET-MAD-S 1.6, learned from r²SCAN without spin), with D3(BJ) added. From 7 choices of reacting atoms it relaxed 95 poses with the bonds half made, tried to climb from 10 of them to saddles, and drove the bonds from 10 other starts, and found 8 paths, repeats included. The choices were of these sorts: the group's H moves to a surface Ge atom that is bonded to its site, and its C atom bonds to a surface Ge atom that is bonded to its site; the group's H moves to a surface Ge atom that is bonded to its site, and its C atom bonds to a surface Ge atom that is two bonds from its site; the group's H moves to a surface Ge atom that is two bonds from its site, and its C atom bonds to a surface Ge atom that is bonded to its site; the group's H moves to a surface Ge atom that is three or more bonds from its site, and its C atom bonds to a surface Ge atom that is bonded to its site; the group's H moves to a surface Ge atom that is three or more bonds from its site, and its C atom bonds to a surface Ge atom that is two bonds from its site. 3 of the lowest paths were then tried in DFT. The record gives one that runs downhill from the gas if there is one, and otherwise the lowest, preferring those without side reactions. Each saddle has a negative curvature in DFT, and was followed down on both sides. A lower path, or another reaction altogether, may exist.", "zero_point_terms": "They are harmonic, from the vibrations of 10 atoms at and around the reacting bonds, with all the others held. Each is for r²SCAN+rVV10's own states, and needn't suit a method whose value is between others.", "warnings": "The optimiser's points go through the program's interface for dynamics, which can warn of a trajectory's energy whenever the search jumps to an unrelated structure. A real change of electronic state at a given structure shows against its single point, and is then listed as a doubt."}, "known_errors": ["This sort of step missed our check against measurements. Against a barrier that we estimated from the measured lifetime of SiH₃ on Si(001) and an assumed prefactor, with zero-point terms added and the lowest of our mechanisms, r²SCAN+rVV10 was 0.34 eV too low (36% of its size). On the same structures the error was 0.34 eV (37%) in HSE06-D3(BJ), 0.53 eV (56%) in rev-vdW-DF2, 0.40 eV (43%) in RPBE.", "In 94 random steps of this kind, a second search with two to four times the tries found a path more than 0.1 eV lower, or one with no barrier, in 6, where barriers averaged 1.0 eV. Six slower ones hadn't ended, and neither search can find a mechanism that wasn't among its routes.", "On our structures, mostly of non-metals, VASP's single points repeated 133 of r²SCAN+rVV10's barriers to 0.008 eV on average (1% of their mean size), and 159 reaction energies to 0.012 eV (1%). A finer k-mesh moved such values by under 0.01 eV on average (under 1%), and by 0.17 eV at most.", "Energies are electronic ones, extrapolated to no smearing, with no zero-point, thermal or entropy terms and no spin–orbit coupling. They hold for this slab and coverage, and the slab's size wasn't varied for this case."], "reacting_bonds": {"site_and_mechanism": "the group's H moves to a surface Ge atom that is bonded to its site, and its C atom bonds to a surface Ge atom that is bonded to its site", "bonds_to_form": ["H148–Ge12", "C146–Ge12"], "bonds_to_break": ["C146–H148"], "bonds_free_to_break_or_stay": ["Ge11–Ge12"]}, "outcome": "One saddle was found on the path.", "values": [{"quantity": "barrier", "definition": "The energy of the saddle less that of the surface before the step.", "eV": {"r²SCAN+rVV10": 1.87, "HSE06-D3(BJ)": 1.99, "rev-vdW-DF2": 1.81, "RPBE": 1.95}, "agreement": "The slab's 3 methods with dispersion span 0.18 eV, or 10% of r²SCAN+rVV10's value.", "zero_point_term_to_add_eV": {"r²SCAN+rVV10": -0.14}}, {"quantity": "reverse barrier", "definition": "The energy of the saddle less that of the path's end.", "eV": {"r²SCAN+rVV10": 1.33, "HSE06-D3(BJ)": 1.4, "rev-vdW-DF2": 1.23, "RPBE": 1.19}, "agreement": "The slab's 3 methods with dispersion span 0.17 eV, or 13% of r²SCAN+rVV10's value.", "zero_point_term_to_add_eV": {"r²SCAN+rVV10": -0.06}}, {"quantity": "reaction energy", "definition": "The energy of the path's end less that of the surface before the step. It's negative where the step releases energy. The product is the minimum in which this path ends, and may not be the lowest.", "eV": {"r²SCAN+rVV10": 0.54, "HSE06-D3(BJ)": 0.59, "rev-vdW-DF2": 0.58, "RPBE": 0.76}, "agreement": "The slab's 3 methods with dispersion agree on the sign, and span 0.05 eV, or 9% of r²SCAN+rVV10's value. RPBE, without dispersion, has the same sign as r²SCAN+rVV10.", "zero_point_term_to_add_eV": {"r²SCAN+rVV10": -0.09}}], "rate_constants": {"about": "log₁₀ of rates in s⁻¹ over one saddle at one site, by harmonic transition-state theory. Each takes its method's energies, and r²SCAN+rVV10's quantum vibrations of the atoms that the zero-point terms cover, with those under 50 cm⁻¹ raised to that. The spread is that of the methods with dispersion. It isn't the whole error, since tunnelling, other paths, anharmonic motion and the other atoms' entropy are left out. None is given where a barrier is too low for the theory, or from a molecule that the method binds by under 3kT. They haven't been checked against measurements, and aren't rates of growth or etching.", "tables": [{"of": "From the surface before the step over the saddle.", "rates": [{"celsius": 300, "log10_per_second": {"r²SCAN+rVV10": -2.8, "HSE06-D3(BJ)": -3.9, "rev-vdW-DF2": -2.4, "RPBE": -3.5}, "spread_in_decades": 1.5}, {"celsius": 400, "log10_per_second": {"r²SCAN+rVV10": -0.6, "HSE06-D3(BJ)": -1.5, "rev-vdW-DF2": -0.1, "RPBE": -1.1}, "spread_in_decades": 1.4}, {"celsius": 500, "log10_per_second": {"r²SCAN+rVV10": 1.1, "HSE06-D3(BJ)": 0.3, "rev-vdW-DF2": 1.5, "RPBE": 0.6}, "spread_in_decades": 1.2}]}, {"of": "Backwards from the path's end over the saddle.", "rates": [{"celsius": 300, "log10_per_second": {"r²SCAN+rVV10": 2.0, "HSE06-D3(BJ)": 1.4, "rev-vdW-DF2": 2.9, "RPBE": 3.3}, "spread_in_decades": 1.5}, {"celsius": 400, "log10_per_second": {"r²SCAN+rVV10": 3.7, "HSE06-D3(BJ)": 3.2, "rev-vdW-DF2": 4.5, "RPBE": 4.8}, "spread_in_decades": 1.3}, {"celsius": 500, "log10_per_second": {"r²SCAN+rVV10": 5.0, "HSE06-D3(BJ)": 4.6, "rev-vdW-DF2": 5.7, "RPBE": 6.0}, "spread_in_decades": 1.1}]}]}, "states": {"about": "All of these are r²SCAN+rVV10's, unless a key names another method. An atom's number is its place in the cell, and a bonded neighbour is any atom within about 1.3 times the sum of the covalent radii, which at a saddle can be a mere contact. Energies count from the surface before the step, with any arriving gas far away. An imaginary wavenumber is from DFT's curvature along a direction that the optimiser's model gave, so its size is a lower limit. Stiff vibrations are the harmonic ones above 1300 cm⁻¹, of the atoms around the reacting bonds alone. Bader's charges are left out where their basins were doubtful, and on a slab with covalent bonds between like atoms, where their signs can mislead. Löwdin's are on another scale, and are too positive by the electrons that their orbitals miss, as their mean shows. A slab's gap and edges are those of the whole thin slab at its k-points, surface states and underside included, so they aren't the material's own. Those points omit Γ, so they can overstate even the slab's gap, and serve only to compare states. The dipole is the whole cell's, and is positive where its positive end is on top.", "in_order": [{"state": "the surface before the step", "is": "a minimum", "energy_eV": 0.0, "lengths_Å": {"H148–Ge12": 3.88, "C146–Ge12": 3.74, "C146–H148": 1.09, "Ge11–Ge12": 2.51}, "stiff_vibrations_per_cm": [1448, 1449, 3039, 3132, 3133], "bonded_neighbours_Å": {"Ge11": "C146 1.96, Ge23 2.45, Ge27 2.45, Ge12 2.51", "Ge12": "Ge28 2.42, Ge24 2.43, Ge11 2.51", "C146": "H147 1.09, H149 1.09, H148 1.09, Ge11 1.96", "H148": "C146 1.09"}, "loewdin_charges_e": {"Ge11": 0.3, "Ge12": 0.17, "C146": -0.67, "H148": 0.22, "mean of all atoms": 0.03}, "gap_eV": {"r²SCAN+rVV10": 0.72, "HSE06-D3(BJ)": 1.06}, "band_edges_from_the_vacuum_eV": {"r²SCAN+rVV10": {"highest_filled": -5.04, "lowest_empty": -4.32}, "HSE06-D3(BJ)": {"highest_filled": -5.13, "lowest_empty": -4.08}}, "dipole_e_Å": 0.03}, {"state": "the path's start", "is": "a minimum", "energy_eV": 0.0, "lengths_Å": {"H148–Ge12": 3.82, "C146–Ge12": 3.74, "C146–H148": 1.09, "Ge11–Ge12": 2.51}}, {"state": "the saddle", "is": "a saddle", "energy_eV": 1.87, "lengths_Å": {"H148–Ge12": 1.62, "C146–Ge12": 2.38, "C146–H148": 1.67, "Ge11–Ge12": 2.61}, "angles_deg": {"C146–H148–Ge12": 93, "Ge11–Ge12–H148": 89, "H148–C146–Ge12": 43, "Ge11–Ge12–C146": 45}, "imaginary_wavenumber_per_cm": 937, "stiff_vibrations_per_cm": [1350, 1790, 3090, 3199], "bonded_neighbours_Å": {"Ge11": "C146 1.91, Ge23 2.45, Ge27 2.46, Ge12 2.61", "Ge12": "H148 1.62, C146 2.38, Ge24 2.47, Ge28 2.48, Ge11 2.61", "C146": "H147 1.09, H149 1.09, Ge11 1.91, Ge12 2.38", "H148": "Ge12 1.62"}, "loewdin_charges_e": {"Ge11": 0.28, "Ge12": 0.15, "C146": -0.51, "H148": 0.07, "mean of all atoms": 0.03}, "gap_eV": {"r²SCAN+rVV10": 0.74, "HSE06-D3(BJ)": 1.1}, "dipole_e_Å": 0.1}, {"state": "the path's end", "is": "a minimum", "energy_eV": 0.54, "lengths_Å": {"H148–Ge12": 1.55, "C146–Ge12": 2.02, "C146–H148": 2.83, "Ge11–Ge12": 3.29}, "stiff_vibrations_per_cm": [1371, 2018, 3029, 3107], "bonded_neighbours_Å": {"Ge11": "C146 1.93, Ge23 2.41, Ge27 2.41", "Ge12": "H148 1.55, C146 2.02, Ge24 2.44, Ge28 2.45", "C146": "H147 1.09, H149 1.09, Ge11 1.93, Ge12 2.02", "H148": "Ge12 1.55"}, "loewdin_charges_e": {"Ge11": 0.48, "Ge12": 0.32, "C146": -0.71, "H148": -0.04, "mean of all atoms": 0.03}, "gap_eV": {"r²SCAN+rVV10": 0.72, "HSE06-D3(BJ)": 1.07}, "dipole_e_Å": -0.03}]}, "structures": {"about": "Positions in Å of the reacting groups and the atoms that hold them, with the vacuum along +z. The slab is periodic in its plane, so two bonded atoms may be printed a cell apart. The minima and saddles are r²SCAN+rVV10's.", "the path's start": "Ge11 8.72 8.01 15.30; Ge12 11.20 8.03 14.88; Ge23 8.06 6.00 14.06; Ge24 11.92 5.85 14.09; Ge27 8.08 10.06 14.10; Ge28 11.92 10.20 14.12; C146 8.27 7.96 17.21; H147 7.19 7.85 17.32; H148 8.77 7.12 17.69; H149 8.58 8.89 17.68", "the saddle": "Ge11 8.77 8.01 15.12; Ge12 11.37 8.01 15.02; Ge23 8.12 5.92 14.03; Ge24 11.87 5.77 14.09; Ge27 8.15 10.13 14.06; Ge28 11.85 10.26 14.10; C146 9.75 7.98 16.77; H147 9.82 7.06 17.34; H148 11.42 7.99 16.64; H149 9.81 8.89 17.35", "the path's end": "Ge11 8.57 8.02 15.05; Ge12 11.84 8.01 15.36; Ge23 8.04 5.91 14.03; Ge24 11.95 5.91 14.11; Ge27 8.06 10.14 14.04; Ge28 11.94 10.13 14.14; C146 10.04 8.00 16.29; H147 10.02 7.10 16.91; H148 12.86 7.99 16.52; H149 10.01 8.89 16.92"}, "run_times": ["relaxations with the learned potential PET-MAD and D3(BJ) (149 atoms): 75 s on 8 vCPUs (AMD EPYC).", "r²SCAN+rVV10 relaxation in our DFT code, with the learned potential PET-MAD choosing the steps, 11 runs (149 to 151 atoms): 120 to 1,124 s each on 16 vCPUs (AMD EPYC, Intel Xeon).", "r²SCAN+rVV10 single point in our DFT code, with a search for lower electronic states, 11 runs (149 atoms): 281 to 1,146 s each on 16 vCPUs (AMD EPYC, AMD EPYC 9R45, Intel Xeon).", "search for the step's paths with the learned potential PET-MAD and D3(BJ) (149 atoms): 3,727 s on 16 vCPUs (Intel Xeon).", "r²SCAN+rVV10 search for saddles and their ends in our DFT code, with the learned potential PET-MAD choosing the steps (149 atoms): 2,350 s on 16 vCPUs (AMD EPYC).", "rev-vdW-DF2 single point in our DFT code, with a search for lower electronic states (149 atoms): 462 s on 16 vCPUs (Intel Xeon).", "RPBE single point in our DFT code, with a search for lower electronic states (149 atoms): 236 s on 16 vCPUs (AMD EPYC).", "HSE06-D3(BJ) single point in our DFT code, with a search for lower electronic states (149 atoms): 42 s on one H100.", "rev-vdW-DF2 single points on 2 structures in our DFT code, with a search for lower electronic states (149 atoms): 325 s on 16 vCPUs (AMD EPYC).", "RPBE single points on 2 structures in our DFT code, with a search for lower electronic states (149 atoms): 349 s on 16 vCPUs (AMD EPYC).", "HSE06-D3(BJ) single points on 2 structures in our DFT code, with a search for lower electronic states (149 atoms): 76 s on one H100.", "r²SCAN+rVV10 force constants by finite differences in our DFT code, 3 runs (149 atoms): 1,974 to 3,134 s each on 16 vCPUs (AMD EPYC, Intel Xeon).", "search for the lowest product with the learned potential PET-MAD and D3(BJ) (149 atoms): 553 s on 16 vCPUs (AMD EPYC)."]}